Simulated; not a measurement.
{"formula": "Ti2Ni3Rh3", "space_group": "Pmmm", "property": "magnetocrystalline anisotropy and orbital moments", "method": {"name": "r²SCAN with spin–orbit coupling, in the projected form, by second variation, summed by tetrahedra", "program": "dft", "known_error": "On 20 ferromagnetic metals in our tests, given their measured structures and orders, it had the measured easy direction for 16 and the anisotropy constant within a factor of two for 10, but another order can reverse its sign. r²SCAN has no unique form for spins that can tilt. On 60 random magnets with small cells, in the DFT code but with smearing, older PAW data and coarser k-meshes, the spin–orbit part in its multicollinear form, which we trust less, differed from the projected form's by a median of 21%, and had the other sign for 6. In the projected form, second variation came within 10% of self-consistent runs for 56 of the 58 of those that had both."}, "notes": ["The anisotropy field is 2K/M, the magnetic hardness is √(K/μ₀M²), and the bound on the energy product is for a coercivity as large as that field.", "The anisotropy is for 0 K, and includes the dipolar energy. We haven't tested the orbital moments against measurements.", "An element's sites are numbered as they come in the structure.", "The remaining notes are on the crystal's structure and ground state.", "r²SCAN can give a metal moments that are too large, or that the real one lacks, and can choose the wrong order."], "structure": {"cell": {"a": 3.736, "b": 3.808, "c": 7.198}, "sites": [["Ti", "2q", 0, 0, 0.2489], ["Ni", "1e", 0, 0.5, 0], ["Ni", "2t", 0.5, 0.5, 0.2444], ["Rh", "1b", 0.5, 0, 0], ["Rh", "1d", 0.5, 0, 0.5], ["Rh", "1g", 0, 0.5, 0.5]], "relaxed_in": "r²SCAN", "starting_structure": "a calculated one from the Alexandria database"}, "values": {"anisotropy_constant_MJ_per_m3": 0.061, "anisotropy_energy_meV_per_magnetic_atom": 0.0097, "easy_axis": "a", "hard_axis": "c", "direction_is_clear_of_the_k_point_error": true, "anisotropy_field_T": 0.73, "magnetic_hardness_parameter": 1.32, "bound_on_the_energy_product_kJ_per_m3": 9, "spin_magnetisation_T": 0.21, "orbital_moments_μB": {"spins along a": {"Ti": -0.004, "Ni1": 0.026, "Ni2": 0.031, "Rh1": 0.019, "Rh2": 0.02, "Rh3": 0.02}, "spins along b": {"Ti": -0.004, "Ni1": 0.032, "Ni2": 0.033, "Rh1": 0.019, "Rh2": 0.018, "Rh3": 0.022}}}, "ground_state": {"method": "r²SCAN", "program": "dft", "energy_above_hull_meV_per_atom": 5, "magnetic_order": "ferromagnetic"}, "notes_on_the_results": {"notes": ["Spin–orbit coupling is added to the collinear state by second variation. In r²SCAN the spin moments within atomic spheres are Ti −0.18, Ni1 0.53, Ni2 0.58, Rh1 0.29, Rh2 0.27, Rh3 0.29 μB. The magnetic atoms are taken to be those of Ni1, Ni2 and Rh3.", "The easiest direction is a. Spins along b cost 0.0097 meV per magnetic atom more, and along c, the hardest, 0.0182. The barrier between the first two is K = 0.061 MJ/m³, to within about 0.020 from the k-points and how they are summed.", "In meV per magnetic atom, the energy along b less that along a is made of +0.0082 from spin–orbit coupling in second variation with smearing, +0.0007 from removing the smearing and +0.0008 from the dipolar fields between the atoms (without a sample's shape). Half the change in each element's spin–orbit energy is Ti −0.0010, Ni +0.0001, Rh +0.0088. That splits what two elements cause together equally between them, and would add up to the first part if second order were exact.", "Orbital moments are means over a site's atoms, projected on orthogonalised (Löwdin) atomic orbitals, in second variation, and positive where parallel to the atom's spin.", "The dipolar part is summed over the spin density of the run without spin–orbit coupling. It leaves out each atom's field on itself, taking an atom to be all the points that lie nearest to it.", "In its projected form, r²SCAN sees the spin density only along the direction that is being tested, so a tilt of the spins away from that direction has no exchange field.", "The finest k-mesh has 3,456 points. The directions' energies are summed on it by tetrahedra, which have no smearing but converge more slowly with the k-mesh. The density, the spin and orbital moments and the elements' shares have a Gaussian smearing of 0.1 eV. The PAW data and the cutoff, of 528 eV, are the defaults of the DFT code."]}, "run_times": {"this_property": ["r²SCAN single point (8 atoms, 432 k-points, spin-polarised): 73 s on 4 vCPUs (Intel Xeon).", "NumPy and SciPy, dipolar sum over the spin density: 8 s on 4 vCPUs (Intel Xeon).", "r²SCAN single point with force-theorem magnetic anisotropy, continued from the converged state (8 atoms, 432 k-points, 3,456-point k-mesh for the non-self-consistent bands, spin-polarised): 7.6 min on 4 vCPUs (Intel Xeon).", "Together these used 36 vCPU-minutes."]}}